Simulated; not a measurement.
{"formula": "ScAlO3", "space_group": "Pnma", "property": "the elastic constants, and the bulk, shear and Young's moduli", "method": {"name": "small strains, starting from the crystal as relaxed in BLYP", "program": "our DFT code", "run_in": "BLYP", "as_run": ["Our DFT code strained the relaxed crystal, in BLYP."], "in_general": "The cell is strained slightly along each independent direction, its atoms are relaxed, and the elastic constants are read from the stresses, in the ground state's own method and magnetic order. The moduli are Hill's means for a dense polycrystal at 0 K. They say how a perfect crystal gives at first, and nothing of when it yields or breaks. Our DFT code, VASP or ABINIT gives the forces and stresses, and our own scripts fit the constants to them. Outside our DFT code they also relax the atoms, and they correct VASP's stress for its cutoff."}, "notes": ["Our DFT code strained the relaxed crystal, in BLYP."], "values": {"bulk_modulus_in_GPa": 195, "shear_modulus_in_GPa": 109, "Young's_modulus_in_GPa": 276}, "structure": {"cell": {"a": 5.283, "b": 7.381, "c": 5.003}, "sites": [["Sc", "4c", 0.0663, 0.25, 0.4778], ["Al", "4a", 0, 0, 0], ["O", "4c", 0.4527, 0.25, 0.624], ["O", "8d", 0.196, 0.5636, 0.6939]], "relaxed_in": "BLYP", "starting_structure": "a measured one from the Crystallography Open Database"}, "notes_on_the_results": {"notes": ["Elastic constants in GPa (atoms relaxed under strains of about 1%, x along a and y in the plane of a and b): C₁₁ = 406, C₁₂ = 138, C₁₃ = 115, C₂₂ = 251, C₂₃ = 125, C₃₃ = 373, C₄₄ = 106, C₅₅ = 97.9, C₆₆ = 140.", "A polycrystal, by Hill's mean: bulk modulus 195 GPa, shear modulus 109 GPa, Young's modulus 276 GPa, Poisson's ratio 0.26."]}, "run_times": {"this_calculation": ["Our DFT code, BLYP relaxation in a fixed cell for the elastic constants, 6 runs (20 atoms, 96 k-points): from 9 s to 14 s (both of those: 5 steps) on 16 vCPUs, summing to 66 s.", "Our DFT code, BLYP relaxation in a fixed cell for the elastic constants (20 atoms, 96 k-points, 1 step): 6 s on 4 vCPUs (AMD EPYC).", "Together these used 18 vCPU-minutes."]}}